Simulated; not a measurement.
{"formula": "Al2SbAs", "space_group": "P-4m2", "property": "thermal expansion", "method": {"name": "the quasi-harmonic approximation to first order (Grüneisen's relation), by finite displacements in r²SCAN+rVV10", "program": "The DFT code for the forces and stresses, with our own scripts for the phonons and their sums", "known_error": "In our test of r²SCAN on 31 insulators without moments, mostly simple and all bonded in three dimensions, the mean coefficient near 300 K was typically 9% from the measured one, and nine in ten were within 20%, while the seven whose axes were compared, all uniaxial, were typically 1 × 10⁻⁶/K off along an axis and 4 at worst, which a crystal that expands more may exceed."}, "notes": ["The phonons are frozen waves at 8 special wavevectors, in supercells of up to 24 atoms, with the crystal pulled and pushed by up to 0.8%.", "The modes and the stiffness are kept as at 0 K, so above 300 K a real crystal's coefficient usually rises further than these do.", "The full quasi-harmonic approximation, which lets the crystal soften as it swells and here, as a simplification, takes each frequency as a straight line in the strain, tends to overshoot in insulators.", "The listed modes are at the volume of 0 K, and their Grüneisen parameters are for pressure from all sides. A single mode's is less sure than a group's, above all at a low frequency.", "Left out are defects, melting and other changes of phase, and any anharmonicity beyond the modes' shift with strain.", "A mean coefficient is over the directions, and at one temperature unless a range is named. The bulk moduli are Reuss's bound. Those at 0 and 300 K are the static lattice's at those temperatures' volumes, so they have only the softening that comes from swelling. The modes are grouped by frequency, and their Grüneisen parameters are weighted by heat capacity. Those, the thermal pressures and any compliances are at the volume of 0 K with zero-point motion, and the mean coefficient is the thermal pressure over three times the modulus there.", "Wavevectors q are in the reciprocal axes of the conventional cell.", "The values leave out spin–orbit coupling.", "The remaining notes are on the crystal's structure and ground state.", "Without spin–orbit coupling, a narrow gap in r²SCAN+rVV10 of a compound of Sb, Te, Hg or Tl can be too wide as well as too narrow.", "With spin–orbit coupling a gap in r²SCAN+rVV10 is usually too narrow, so it needn't be nearer the real one than the gap without."], "structure": {"cell": {"a": 4.177, "c": 5.92}, "sites": [["Al", "2g", 0, 0.5, 0.2692], ["Sb", "1a", 0, 0, 0], ["As", "1c", 0.5, 0.5, 0.5]], "relaxed_in": "r²SCAN+rVV10", "starting_structure": "an ordered model of a disordered alloy, made by putting other elements into a structure from the Materials Project or the Crystallography Open Database and relaxing it with the learned potential PET-OMat"}, "values": {"mean_linear_expansion_at_300_K_1e-6_per_K": 4.5, "expansion_by_axis_at_300_K_1e-6_per_K": {"a": 4.8, "b": 4.8, "c": 4.1}, "thermal_pressure_by_axis_at_300_K_MPa_per_K": {"a": 0.89, "b": 0.89, "c": 0.86}, "compliances_at_0_K_per_TPa": {"S11 + S12": 9.91, "S13": -4.77, "S33": 14.7}, "mean_linear_expansion_by_temperature_1e-6_per_K": {"100 K": 0.9, "200 K": 3.5, "300 K": 4.5, "400 K": 5.0, "500 K": 5.2, "700 K": 5.4, "1000 K": 5.5, "1300 K": 5.5}, "mean_linear_expansion_from_300_to_1000_K_1e-6_per_K": 5.2, "fully_quasi_harmonic_expansion_at_300_K_1e-6_per_K": 4.6, "mean_gruneisen_parameter_at_300_K": 0.62, "mean_frequency_by_third_of_the_modes_cm-1": {"lowest": 84, "middle": 235, "highest": 332}, "gruneisen_parameter_by_third_of_the_modes": {"lowest": -0.4, "middle": 1.2, "highest": 1.2}, "part_of_mean_expansion_by_third_of_the_modes_1e-6_per_K": {"lowest": -1.2, "middle": 3.0, "highest": 2.7}, "thermal_pressure_at_300_K_MPa_per_K": 0.88, "zero_point_swelling_percent_of_volume": 0.41, "volume_at_300_K_Å3_per_atom": 25.98, "density_at_300_K_g_per_cm3": 4.01, "static_bulk_modulus_GPa": 66, "bulk_modulus_at_0_K_GPa": 65, "bulk_modulus_at_300_K_GPa": 64, "heat_capacity_at_constant_pressure_at_300_K_J_per_K_mol_atoms": 22.4, "specific_heat_at_300_K_J_per_g_K": 0.358, "calculated_wavevectors": [{"at": "q = (1/6, 0, 0)", "percent_of_zone": 7.4, "modes_as_cm-1_and_gruneisen_parameter": [[32, -0.4], [44, 0.2], [68, 1.0], [85, -1.4], [108, -0.5], [178, 1.15], [307, 1.71], [308, 1.63], [329, 1.2], [331, 1.15], [349, 1.05], [360, 1.03]]}, {"at": "q = (1/6, 0, 1/3)", "percent_of_zone": 14.8, "modes_as_cm-1_and_gruneisen_parameter": [[54, -0.6], [59, -0.1], [82, -0.9], [95, -0.1], [118, 0.8], [159, 1.1], [309, 1.66], [311, 1.64], [324, 1.22], [325, 1.21], [350, 1.04], [356, 1.03]]}, {"at": "X", "percent_of_zone": 3.7, "modes_as_cm-1_and_gruneisen_parameter": [[67, -0.8], [85, -0.7], [104, 0.3], [107, -0.2], [147, 1.0], [168, 0.9], [309, 1.64], [312, 1.72], [320, 1.41], [320, 1.17], [335, 1.11], [336, 1.15]]}, {"at": "q = (1/2, 0, 1/3)", "percent_of_zone": 7.4, "modes_as_cm-1_and_gruneisen_parameter": [[59, -1.3], [72, -0.6], [73, -1.2], [76, -0.7], [168, 0.7], [186, 0.97], [317, 1.67], [320, 1.52], [322, 1.4], [325, 1.14], [340, 1.16], [346, 1.03]]}, {"at": "q = (1/3, 1/6, 0)", "percent_of_zone": 14.8, "modes_as_cm-1_and_gruneisen_parameter": [[72, -0.4], [79, -0.3], [101, -0.4], [111, 0.0], [140, 0.7], [168, 1.2], [306, 1.73], [315, 1.44], [316, 1.33], [318, 1.47], [324, 1.25], [357, 1.0]]}, {"at": "q = (1/3, 1/6, 1/3)", "percent_of_zone": 29.6, "modes_as_cm-1_and_gruneisen_parameter": [[70, -0.7], [78, -0.5], [88, -0.3], [109, -0.1], [151, 0.8], [170, 1.0], [309, 1.66], [317, 1.48], [320, 1.45], [323, 1.3], [330, 1.2], [343, 1.04]]}, {"at": "q = (1/2, 1/3, 0)", "percent_of_zone": 7.4, "modes_as_cm-1_and_gruneisen_parameter": [[83, -1.0], [89, -0.8], [90, -0.9], [99, -1.0], [175, 1.11], [181, 1.05], [302, 1.86], [309, 1.62], [310, 1.57], [313, 1.41], [345, 1.2], [365, 0.86]]}, {"at": "q = (1/2, 1/3, 1/3)", "percent_of_zone": 14.8, "modes_as_cm-1_and_gruneisen_parameter": [[85, -0.8], [89, -0.8], [105, -0.1], [123, -0.4], [168, 1.1], [178, 1.02], [305, 1.73], [309, 1.6], [310, 1.56], [318, 1.3], [328, 1.37], [342, 0.99]]}]}, "ground_state": {"method": "r²SCAN+rVV10", "program": "dft", "energy_above_hull_meV_per_atom": 37, "magnetic_order": "none"}, "notes_on_the_results": {"notes": ["As a check, a set that samples the zone more coarsely (6 special wavevectors, in supercells of up to 16 atoms) gives a mean coefficient of 4.4 × 10⁻⁶/K and a mean Grüneisen parameter of 0.60. Along an axis the two sets' coefficients differ by up to 0.2 × 10⁻⁶/K. Both sets were chosen by the learned potentials PET-OMAD and PET-MAD, which give 4.1 and 4.8 × 10⁻⁶/K for the mean coefficient, on structures that the potentials relaxed and DFT didn't.", "In the coarser set of wavevectors, the Grüneisen parameters of the groups of modes differ by up to 0.07, and their mean frequencies by up to 1%.", "Modes with a negative Grüneisen parameter, which stiffen as the crystal swells, take 1.3 × 10⁻⁶/K from the mean coefficient, which is 23% of what the rest adds. In the coarser set that share is 25%. They lie at 81 cm⁻¹ on average, with 49% of their kinetic energy on Sb.", "In DFT the crystal has no imaginary mode at the wavevectors that were calculated for these numbers, near the volume that zero-point motion gives it. It is stable throughout the zone in the learned potentials PET-OMAD, PET-MAD and PET-OMat, on structures that the potentials relaxed and DFT didn't.", "A separate calculation of its harmonic spectrum, by frozen waves, found no imaginary mode at its own wavevectors."]}, "run_times": {"this_property": ["The learned potential PET-OMAD, relaxation, and quasi-harmonic phonons in supercells (4-atom unit cell): 56 s on 4 vCPUs (Intel Xeon).", "The learned potential PET-MAD, relaxation, and quasi-harmonic phonons in supercells (4-atom unit cell): 74 s on 4 vCPUs (Intel Xeon).", "The learned potential PET-OMat, relaxation, and quasi-harmonic phonons in supercells (4-atom unit cell): 60 s on 4 vCPUs (AMD EPYC).", "r²SCAN+rVV10 single point, 28 runs: from 7 s (4 atoms, 216 k-points) to 46 s (8 atoms, 108 k-points) on 4 vCPUs, summing to 6.8 min.", "r²SCAN+rVV10 single point, 284 runs: from 11 s (16 atoms, 64 k-points) to 34 s (24 atoms, 48 k-points) on 16 vCPUs (AMD EPYC), summing to 96 min.", "Together these used 26 vCPU-hours."]}}